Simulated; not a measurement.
{"material": "amorphous As₃₆Ga₆Te₅₈", "nominal_atomic_percent": {"As": 36.0, "Ga": 6.0, "Te": 58.0}, "how_its_cells_were_made": "A learned potential (a NEP) cooled 6 melts of about 100 atoms (starting temperature 1200 K) at 0.7 K/ps, under 0.3 GPa, and another, PET-MAD, annealed them. VASP, in r²SCAN+rVV10 without spin, then relaxed each glass's atoms and volume at 0 K. The melts were cooled under a load, which was chosen to bring six trial glasses near their measured densities. So fast a quench leaves more disorder than a real glass has, and the composition may really crystallise or unmix.", "cell": "Number 5 of 6. One cell's values scatter about the glass's.", "atoms_in_the_cell": {"As": 36, "Ga": 6, "Te": 58}, "structure": {"method": "A learned potential's quench, last relaxed in r²SCAN+rVV10 by our DFT code.", "cubic_cell_side_angstrom": 14.783, "positions_angstrom": {"As": [[12.61, 10.13, 13.51], [7.03, 3.05, 9.86], [9.85, 9.64, 4.8], [13.82, 2.68, 2.61], [14.62, 8.66, 13.02], [2.12, 9.43, 13.29], [2.36, 4.77, 8.53], [3.41, 2.44, 11.32], [8.2, 6.63, 4.7], [5.12, 10.37, 7.93], [13.7, 0.27, 2.12], [1.37, 2.85, 9.88], [10.46, 5.84, 4.24], [1.74, 10.32, 10.62], [10.56, 13.25, 10.8], [14.29, 4.72, 12.21], [7.49, 6.66, 11.27], [3.46, 8.45, 7.79], [8.83, 8.19, 6.58], [12.76, 5.98, 10.73], [14.51, 8.82, 10.48], [4.34, 10.03, 3.9], [0.52, 6.33, 13.83], [11.71, 7.95, 4.56], [3.09, 2.73, 6.51], [13.2, 2.85, 8.68], [14.25, 2.82, 5.1], [8.12, 8.69, 3.29], [5.48, 1.24, 9.17], [0.62, 10.56, 2.1], [6.84, 8.13, 13.16], [6.45, 12.88, 0.22], [12.46, 4.04, 13.75], [12.52, 14.69, 11.37], [3.44, 8.48, 10.25], [14.31, 12.96, 11.46]], "Ga": [[1.18, 1.25, 14.0], [12.75, 11.88, 4.61], [6.27, 3.74, 1.73], [6.64, 3.61, 5.71], [11.09, 0.53, 4.35], [7.93, 0.78, 13.12]], "Te": [[7.74, 2.6, 3.54], [5.56, 6.34, 1.64], [13.33, 5.82, 0.72], [8.76, 5.03, 13.02], [6.73, 3.13, 13.79], [11.87, 3.34, 6.43], [9.14, 0.79, 10.65], [9.76, 12.31, 13.13], [2.63, 3.4, 13.66], [12.43, 10.49, 10.69], [7.23, 9.84, 9.48], [5.36, 1.35, 6.56], [3.67, 3.84, 2.63], [2.43, 1.69, 4.12], [2.67, 8.12, 4.54], [1.68, 1.05, 8.0], [13.38, 1.64, 14.22], [4.69, 5.31, 5.21], [5.15, 14.66, 1.57], [11.62, 11.6, 6.98], [4.85, 4.52, 10.48], [9.61, 8.18, 10.69], [13.2, 9.34, 1.47], [8.99, 12.98, 6.13], [13.58, 14.39, 4.76], [13.9, 12.38, 14.02], [6.36, 10.18, 5.6], [9.83, 14.61, 14.66], [1.96, 6.31, 10.71], [0.07, 5.38, 4.84], [11.28, 7.34, 7.1], [9.65, 8.2, 1.17], [11.37, 3.72, 10.39], [4.26, 12.69, 8.74], [3.09, 12.27, 4.51], [4.75, 6.67, 13.81], [2.11, 8.37, 1.86], [4.89, 10.76, 0.22], [0.1, 10.37, 4.76], [8.13, 4.24, 7.81], [9.36, 13.5, 3.42], [1.3, 11.34, 8.13], [9.93, 0.96, 6.59], [5.7, 14.17, 12.88], [6.97, 13.86, 9.35], [11.3, 7.06, 12.63], [1.49, 14.66, 1.51], [9.94, 5.52, 1.66], [12.93, 0.2, 8.83], [1.71, 14.49, 11.91], [11.2, 2.48, 2.59], [5.45, 6.78, 7.69], [13.92, 9.74, 7.53], [5.93, 10.34, 11.99], [11.37, 11.54, 2.39], [5.6, 13.36, 3.94], [0.12, 5.92, 7.53], [2.17, 11.71, 14.46]]}}, "density": {"method": "The volume that VASP's r²SCAN+rVV10 gave after the learned potential's quench.", "known_error": "It was about 4% under the measured density in 32 chalcogenide glasses and films.", "g_per_cm3": 5.41}, "thermal_conductivity": {"method": "Calculated by the harmonic theory of Allen and Feldman, in r²SCAN+rVV10 without spin, by our plane-wave PAW DFT code. That relaxed the cell's atoms again at its volume, to 0.003 eV/Å, and found its force constants by perturbation theory, at 420 eV and Γ. They were interpolated to 4×4×4 wavevectors. The long-ranged forces of the Born charges are left out in this cell, where the filled and empty levels at that k-point, which may be a defect's, lie within 0.5 eV, and the levels there are smeared by 0.05 eV. A mode's diffusivity sums its couplings to the others by the heat flux, and we gave that sum's delta function a Gaussian's standard deviation of 0.31 meV, which is four spacings of the lower half of the modes. The modes have Bose–Einstein statistics, and the structure is frozen at every temperature. Anharmonicity, the long free paths of sound waves, any electrons' heat and a film's interfaces are left out.", "known_error": "It usually reads low, and it failed its check on changes. For about 35 chalcogenide glasses and films at room temperature, it gave a median of about 0.75 of the measured value, and 0.6 to 1.15 for eight in ten. Most bulk selenides read about 0.7, as did Ge₂Sb₂Te₅, the best-measured film, while one laboratory's films and two Te-rich glasses mostly read high. It followed the changes among bulk Ge–Ga–Se glasses, but among like tellurides it did worse than assuming none. Other temperatures are unchecked, and many such glasses soften or crystallise below 600 K.", "at_300_k_w_per_m_k": 0.135, "along_x_y_and_z_at_300_k_w_per_m_k": [0.127, 0.133, 0.144], "by_temperature_w_per_m_k": {"100 K": 0.126, "150 K": 0.131, "200 K": 0.133, "250 K": 0.134, "300 K": 0.135, "400 K": 0.136, "500 K": 0.136, "600 K": 0.136}}, "run_times": ["r²SCAN+rVV10 relaxation, perturbation theory and Allen–Feldman sums in our DFT code (100 atoms): 4,194 s on 16 vCPUs (AMD EPYC)."]}